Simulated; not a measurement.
{"formula": "Ba2Ag2CuMgF14", "space_group": "C2/c", "property": "band gap", "method": {"name": "HSE06, without phonons or spin–orbit coupling", "program": "dft", "known_error": "In our tests on 44 magnetic insulators of 3d metals, HSE06 missed the measured gap, mostly an edge of absorption, by 0.7 eV on average, and was usually too wide."}, "notes": ["Whether the gap is direct is judged in the zone of the magnetic cell, which is twice as large as the crystal's primitive cell and folds its bands.", "HSE06 can hold up moments and open a false gap in a compound of more than divalent copper that is really a metal.", "The remaining notes are on the crystal's structure and ground state.", "r²SCAN can choose the wrong magnetic order, or give one to a crystal that really has none."], "structure": {"cell": {"a": 13.804, "b": 5.258, "c": 14.912, "beta": 90.15}, "sites": [["Ag", "8f", 0.113, 0.4816, 0.1274], ["Ba", "8f", 0.1884, 0.4312, 0.379], ["Cu", "4a", 0, 0, 0], ["Mg", "4e", 0, 0.948, 0.25], ["F", "8f", 0.0183, 0.3673, 0.8312], ["F", "8f", 0.0395, 0.0889, 0.3823], ["F", "8f", 0.0731, 0.3044, 0.0036], ["F", "8f", 0.1122, 0.175, 0.224], ["F", "8f", 0.1194, 0.1847, 0.5421], ["F", "8f", 0.1769, 0.3006, 0.7279], ["F", "8f", 0.2482, 0.0834, 0.9178]], "relaxed_in": "r²SCAN", "starting_structure": "a calculated one from the Materials Project"}, "values": {"band_gap_eV": 0.68, "gap_type": "direct", "least_direct_gap_eV": 0.68}, "ground_state": {"method": "r²SCAN", "program": "dft", "energy_above_hull_meV_per_atom": 68, "band_gap_eV": 0.2, "magnetic_order": "antiferromagnetic"}, "notes_on_the_results": {"notes": ["The remaining notes are on the crystal's structure and ground state.", "The crystal's relaxation began in space group P-1 with 40 atoms in the primitive cell, and ended within 0.03 Å of the higher symmetry of space group C2/c."]}, "run_times": {"this_property": ["HSE06 single point with band energies, 3 runs (80 atoms, 6 k-points, spin-polarised): from 3.8 min to 4.6 min (both of those: bands at 3 k-points) on 32 vCPUs (Intel Xeon), summing to 13 min.", "PBEsol+U single point, 2 runs (80 atoms, 4 k-points, spin-polarised): 9 to 12 s each on 16 vCPUs (AMD EPYC).", "PBEsol+U search for the lowest filling of the orbitals (80 atoms, 4 k-points, spin-polarised, light settings): 42 s on 16 vCPUs (Intel Xeon).", "Together these used 7.1 vCPU-hours."]}}